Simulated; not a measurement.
{"formula": "CaGe(PO4)2", "space_group": "C2/c", "property": "surface energy and band edges", "of": {"face": "(2 0 -1)", "terminations": ["half a plane of CaO2, with 2 O at 1.14 Å, P at 1.45 Å, GeO2 at 1.64 Å, P at 1.83 Å, 2 O at 2.15 Å, CaO2 at 3.31 Å and 2 O at 4.47 Å beneath it as cut", "half a plane of CaO2, with 2 O at 1.14 Å, P at 1.45 Å, GeO2 at 1.64 Å, P at 1.83 Å, 2 O at 2.15 Å, CaO2 at 3.31 Å and 2 O at 4.47 Å beneath it as cut"]}, "method": {"name": "r²SCAN on a slab, with HSE06 for the band edges that are marked so", "program": "dft", "known_error": "In our tests on ten faces, ionisation energies were on average 0.4 eV off in HSE06 and 0.8 in r²SCAN, and up to 1.1 and 1.7 too low (MgO), and seven faces' affinities 0.3 and 0.4 eV off on average, and up to 0.9 and 1.2; the surface energy is untested."}, "notes": ["The band edges are the crystal's own, and leave out the face's states in the gap, which either side may hold.", "The cut leaves half of one plane on each side, and a face that ends in a whole plane can have very different values.", "The cut breaks 9.6 Ca–O (2.45 to 2.60 Å) and 4.8 Ge–O (1.82 Å) bonds per nm², for the two new faces together.", "The slab's two sides end in the same planes, but their atoms may lie differently, so its energy and stress are their means, and any pair of numbers has one for each.", "The slab is bare and stoichiometric. A learned potential (PET-OMat) chose its cut and starting positions, from which r²SCAN relaxed it, with its middle held. A reconstruction may have been missed.", "The remaining notes are on the crystal's structure and ground state.", "The gap in r²SCAN is typically 20 to 30% too narrow, by our tests."], "caution": "Some of these results are doubtful; see the notes after them.", "structure": {"cell": {"a": 15.698, "b": 5.082, "c": 7.781, "beta": 116.88}, "sites": [["Ca", "4e", 0, 0.6701, 0.25], ["Ge", "4c", 0.25, 0.25, 0], ["P", "8f", 0.1423, 0.2364, 0.256], ["O", "8f", 0.0444, 0.2777, 0.0925], ["O", "8f", 0.1432, 0.0296, 0.8577], ["O", "8f", 0.1611, 0.4659, 0.4027], ["O", "8f", 0.2258, 0.2289, 0.2067]], "relaxed_in": "r²SCAN", "starting_structure": "a measured one from the Crystallography Open Database", "slab": {"atoms": 144, "thickness_A": 20.0, "surface_cell": {"a": 8.57, "b": 10.16, "gamma": 107.3}}}, "values": {"mean_surface_energy_J_per_m2": 0.87, "ionisation_energy_eV": [8.32, 8.05], "electron_affinity_eV": [3.09, 2.82], "ionisation_energy_hse06_eV": [9.18, 8.9], "electron_affinity_hse06_eV": [2.74, 2.47], "filled_surface_states_above_valence_top_eV": 0.82, "empty_surface_states_below_conduction_bottom_eV": 1.04, "mean_tensile_surface_stress_averaged_over_directions_N_per_m": 1.1, "outer_atoms_move_out_from_slab_middle_A": [{"Ca": -0.89, "O": {"least": 0.07, "greatest": 0.23}}, {"O": {"least": 0.01, "greatest": 0.18}, "Ca": -0.74}]}, "ground_state": {"method": "r²SCAN", "program": "dft", "energy_above_hull_meV_per_atom": 0, "magnetic_order": "none"}, "notes_on_the_results": {"notes": ["Relaxing moves O atoms by up to 1.2 Å, so the values are of a face that has rearranged, and may no longer end as it was cut.", "The face's states suggest that broken Ge–O bonds are left dangling, and a face that rebonds can have a far lower energy and other band edges.", "The surface stress isn't converged with thickness: a thinner slab gives 1.5 N/m."]}, "run_times": {"this_property": ["The learned potential PET-OMat, first guess at the structure, which DFT may not use (24 atoms): 12 s on 4 vCPUs (AMD EPYC).", "The learned potential PET-OMat, screening and relaxations of candidate slabs, 3 runs (at most 128 atoms): from 2.6 min (1 face) to 15 min (14 faces) on 16 vCPUs, summing to 22 min.", "r²SCAN relaxation in a fixed cell (96 atoms, 4 k-points, cell with vacuum, 6 steps): 38 s on 16 vCPUs (AMD EPYC).", "r²SCAN relaxation in a fixed cell (96 atoms, 4 k-points, cell with vacuum, 7 steps): 5 s on one H100 GPU.", "r²SCAN single point, 5 runs: from 11 s (24 atoms, 54 k-points) to 2.9 min (96 atoms, 6 k-points, cell with vacuum) on 4 vCPUs, summing to 5.6 min.", "r²SCAN relaxation in a fixed cell, 4 runs (cell with vacuum): from 28 s (48 atoms, 12 k-points, 5 steps) to 1.8 min (144 atoms, 4 k-points, 8 steps) on 16 vCPUs (AMD EPYC), summing to 4.7 min.", "r²SCAN single point, 8 runs (cell with vacuum): from 12 s (48 atoms, 6 k-points) to 1.8 min (144 atoms, 6 k-points) on 16 vCPUs (AMD EPYC), summing to 6.4 min.", "r²SCAN single point with band energies, 3 runs (cell with vacuum): from 60 s (72 atoms, 12 k-points, bands at 29 k-points) to 3.2 min (144 atoms, 6 k-points, bands at 17 k-points) on 16 vCPUs (AMD EPYC), summing to 6.7 min.", "r²SCAN single point with band energies, 2 runs (24 atoms, bands at 1 k-point): 12 s (30 k-points) and 13 s (36 k-points) on 4 vCPUs (AMD EPYC).", "HSE06 single point with band energies (24 atoms, 30 k-points, bands at 1 k-point): 17 s on 16 vCPUs (AMD EPYC).", "HSE06 single point, 3 runs (cell with vacuum): from 50 s (48 atoms, 6 k-points) to 2.9 min (96 atoms, 4 k-points) on 16 vCPUs (AMD EPYC), summing to 6.1 min.", "Together these used 13 vCPU-hours and 5 s of an H100.", "These runs were for 3 cuts of its faces together."]}}